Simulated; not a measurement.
{"formula": "Zr2NbGa", "space_group": "P4/mmm", "property": "orbital make-up of the electronic states", "method": {"name": "r²SCAN, with Löwdin's projections of the states", "program": "our DFT code", "known_error": "In our tests on 61 crystals, our DFT code and VASP agreed within 0.05 eV on a centre and 1 point on a share nine times in ten, but another choice of orbitals often changes a share by 10 to 60% of itself, and typically moves a centre by 0.1 eV, or by 0.3 for an early metal's d and 0.7 for a metal's p."}, "notes": ["Our DFT code projects the states on free atoms' orbitals, made orthogonal by Löwdin's method, and our own script averages over energy, so counts and shares are approximate.", "A shell's centre is the mean energy of the middle 80% of its filled states, over all its element's atoms, and its marks are the means around their 10% and 90% points. Its count includes its share of the bonds, so a formally empty shell has one too.", "Energies are from the Fermi level, and states are counted down to −17 eV. A shell may have gaps between its marks, so its centre is a mean and needn't be a level. Weight in a distant band can pull a mark far out, and the centre too.", "Densities of states are of both spins, and are converged to about 5%, except beside narrow peaks and in dips. Those at the Fermi level are averaged over about 0.1 eV, so beside a steep edge they take in its tail.", "The rest of the states lies in shells that aren't named, such as most elements' outer s, or in no orbital, as between the atoms. Most metals' empty p shells aren't projected on, so their neighbours' counts and shares take in part of that weight."], "caution": "The crystal's structure or ground state is in some doubt; see the notes after the results.", "structure": {"cell": {"a": 4.474, "c": 3.883}, "sites": [["Zr", "2e", 0, 0.5, 0.5], ["Nb", "1a", 0, 0, 0], ["Ga", "1c", 0.5, 0.5, 0]], "relaxed_in": "r²SCAN", "starting_structure": "a calculated one from the Alexandria database"}, "values": {"filled_shells": {"Zr 4d": {"electrons_per_atom": 3.1, "centre_eV": -1.66, "lower_mark_eV": -4.0, "upper_mark_eV": -0.4}, "Nb 4d": {"electrons_per_atom": 4.3, "centre_eV": -1.46, "lower_mark_eV": -3.2, "upper_mark_eV": -0.3}, "Ga 4s": {"electrons_per_atom": 1.1, "centre_eV": -6.81, "lower_mark_eV": -7.6, "upper_mark_eV": -5.1}, "Ga 4p": {"electrons_per_atom": 2.4, "centre_eV": -2.35, "lower_mark_eV": -3.9, "upper_mark_eV": -0.8}}, "states_at_the_fermi_level_per_eV_per_atom": 0.79, "mean_states_per_eV_per_atom_in_ranges_from_the_fermi_level": {"−1.5 to 0 eV": 1.07, "−0.3 to 0 eV": 0.91, "0 to 0.3 eV": 1.03, "0 to 1.5 eV": 0.69}, "shares_at_the_fermi_level_percent": {"Zr 4d": 47, "Nb 4d": 34, "Ga 4p": 10, "Ga 4s": 1, "the rest": 8}, "states_at_the_fermi_level_per_eV_per_atom_of_its_element": {"Zr 4d": 0.75, "Nb 4d": 1.09, "Ga 4s": 0.017, "Ga 4p": 0.33}}, "ground_state": {"method": "r²SCAN", "program": "our DFT code", "energy_above_hull_meV_per_atom": 111, "magnetic_order": "antiferromagnetic"}, "notes_on_the_results": {"notes": ["Within 1.5 eV of the Fermi level the density of states, per eV and atom and averaged over about 0.1 eV, is highest (1.40) at −1.30 eV. It stays above half of that from −2.98 to +0.38 eV, which reaches beyond those 1.5 eV. Within 1.5 eV of the Fermi level it is lowest (0.40) at +1.35 eV.", "The remaining notes are on the crystal's structure and ground state.", "DFT often gives a metal weak moments that the real one lacks, so this one's may not be real."]}, "run_times": {"this_property": ["Our DFT code, r²SCAN single point with density of states (8 atoms, 288 k-points, 1,815-point k-mesh for the density of states, spin-polarised): 60 s on 16 vCPUs (Intel Xeon)."]}}